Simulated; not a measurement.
{"formula": "Ba2SrIn", "space_group": "P4/mmm", "property": "Bader charges", "method": {"name": "r²SCAN, with Bader's analysis of the density", "program": "our DFT code", "known_error": "In our tests on over 100 crystals, our DFT code's and VASP's mean charges of an element differed by 0.01 e in the median, and by about 0.3 e at most, in perchlorates, where our DFT code's match a calculation with all the electrons."}, "notes": ["A Bader charge is not an oxidation state: in a salt it's usually smaller, and in an alloy it also counts how the atoms share the space.", "Our own script averages the atoms' charges, and gives any maximum of the density on a bond between two like atoms of a non-metal or metalloid to those atoms.", "Electrons between the atoms, as in an electride, count as an atom's unless the density has a maximum there."], "structure": {"cell": {"a": 4.339, "c": 10.687}, "sites": [["Ba", "2g", 0, 0, 0.3163], ["Sr", "1c", 0.5, 0.5, 0], ["In", "1d", 0.5, 0.5, 0.5]], "relaxed_in": "r²SCAN", "starting_structure": "a calculated one from the Alexandria database"}, "values": {"mean_charges_e": {"Ba": 0.92, "Sr": -0.19, "In": -1.66}, "mean_basin_volumes_Å3": {"Ba": 38.8, "Sr": 67.5, "In": 56.2}}, "ground_state": {"method": "r²SCAN", "program": "our DFT code", "energy_above_hull_meV_per_atom": 57, "magnetic_order": "none"}, "run_times": {"this_property": ["Our DFT code, r²SCAN single point with Bader charges (4 atoms, 1,024 k-points): 16 s on 4 vCPUs (AMD EPYC)."]}}